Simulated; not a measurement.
{"material": "amorphous Sc₂O₃ on Si", "family": "amorphous insulators on silicon, germanium and other cubic channels", "design": {"channel": "Si", "host": "Sc", "guest": null, "share": 0.2, "nitrogen": 0}, "what": "one periodic stack of amorphous Sc₂O₃ and Si(001), with two interfaces", "formula": "Sc46O85Si88", "method": "A stack is periodic, with two abrupt interfaces on Si(001), and has no native oxide, interlayer, hydrogen or fixed charge. The insulator has just enough extra anions to take the electrons of the faces' cut bonds. The insulator was melted and quenched between the faces by the learned potential PET-MAD, with every mass set to 25 u, under restraints that keep the channel whole, its back bonds free of anions, the anions apart and the film unpolarised. Then r²SCAN relaxed it for up to about eight steps at one k-point, with the channel's inner planes held, and lined up the two sides by the potentials at their atoms. The insulator's edges are medians over 6 cells of the glass alone, which PET-MAD quenched and r²SCAN relaxed. They are from PBE0 with 1/ε∞ of exact exchange, in one snapshot of PET-MAD's zero-point and 300 K vibrations. The channel's edges are HSE06's at r²SCAN's lattice, with the valence edge raised as spin–orbit coupling raises r²SCAN's. The code is our DFT code, but for the channel's lattice and spin–orbit shift and the glass's ε∞, which are VASP's.", "check_against_measurements": {"summary": "This method failed its check, against internal photoemission from one group on 12 channels and photoemission from seven groups on silicon. Between channels, a change in the insulator's conduction edge over the channel's valence edge was 0.68 eV off (root mean square), where 0.5 was allowed and predicting no change gives 0.70. A change of insulator was 0.69 eV off for electrons, against 0.64, and 0.87 for holes, against 0.92. Without silica, both were about twice as far off as predicting no change. Against internal photoemission, the conduction edges of insulators other than silica lay 0.5 eV too low on silicon, on average, and 0.5 eV too high on germanium. Barriers for holes were 0.7 eV too high on average, and Al₂O₃'s and HfO₂'s on silicon 0.9 to 2.3 eV too high. Nine of the alloy channels weren't compared, SiGe among them. The channel's gap, which the barrier for electrons subtracts, is unchecked, as are the density, the permittivity and the bonds.", "properties": {}}, "caveats": ["The potential feels no long-range field, and it sets where the ions near the interface end up, and so the interface's dipole. Melting eight pairs again in r²SCAN moved their mean barriers by up to 0.7 eV, and the standard errors leave that out.", "A stack has a gap if r²SCAN gives it over 0.3 eV at its one k-point. The others are averaged in, and the mean is unsound if they are the majority.", "By our own rule, a cell is partly crystallised if its cations' strongest Bragg peak is over half a perfect crystal's. Glassy ones have 0.15 to 0.4 of it, and some lie between.", "The hybrid's gaps of these glasses can miss those of real films by about 2 eV either way. Silica's is 9.9 eV against a measured 8.9 (Afanas'ev and Stesmans, 2000)."], "against_photoemission": "In this design's mean, the insulator's conduction edge over the channel's valence edge is 0.60 eV below one group's measured value, and the barrier for holes is 0.72 eV above what follows from that group's gap of the insulator.", "this_stack": {"electron_barrier_ev": 1.472, "hole_barrier_ev": 3.188, "r2scan_gap_at_one_k_point_ev": 1.025}, "mean_of_all_stacks": {"electron_barrier_ev": 1.386, "hole_barrier_ev": 3.274, "percent_with_a_gap": 100.0}, "partly_crystallised": false, "strongest_bragg_peak_of_the_cations": 0.375, "mean_atom_of_the_channel_faces": {"bonds_to_insulator_anions": 2.062, "bonds_to_insulator_cations": 0.0, "bonds_along_the_face": 0.0, "share_with_under_four_bonds": 0.0}, "largest_force_left_ev_angstrom": 0.072, "quench_ps": 13.8, "structure_from_learned_potential": {"lattice_angstrom": [[10.88, 0.0, 0.0], [0.0, 10.88, 0.0], [0.0, 0.0, 29.811]], "sites_fractional": [["Si", 0.0378, 0.0144, 0.4552], ["Si", 0.2532, 0.2201, 0.4584], ["Si", 0.9798, 0.4859, 0.4607], ["Si", 0.2714, 0.7785, 0.4506], ["Si", 0.4778, 0.9893, 0.4576], ["Si", 0.7739, 0.2819, 0.4589], ["Si", 0.5076, 0.5536, 0.4789], ["Si", 0.74, 0.7283, 0.4563], ["Si", 0.1304, 0.3717, 0.4183], ["Si", 0.3823, 0.1249, 0.4066], ["Si", 0.129, 0.8776, 0.4043], ["Si", 0.3852, 0.622, 0.4152], ["Si", 0.6226, 0.388, 0.4145], ["Si", 0.8822, 0.1296, 0.4161], ["Si", 0.6278, 0.877, 0.415], ["Si", 0.8726, 0.6152, 0.4094], ["Si", 0.0045, 0.2529, 0.3677], ["Si", 0.2546, 0.0035, 0.3617], ["Si", 0.9971, 0.7466, 0.3647], ["Si", 0.2519, 0.4987, 0.3693], ["Si", 0.5093, 0.2572, 0.3657], ["Si", 0.7534, 0.0035, 0.3687], ["Si", 0.5037, 0.7511, 0.367], ["Si", 0.7458, 0.4957, 0.3641], ["Si", 0.125, 0.125, 0.3193], ["Si", 0.375, 0.375, 0.3193], ["Si", 0.125, 0.625, 0.3193], ["Si", 0.375, 0.875, 0.3193], ["Si", 0.625, 0.125, 0.3193], ["Si", 0.875, 0.375, 0.3193], ["Si", 0.625, 0.625, 0.3193], ["Si", 0.875, 0.875, 0.3193], ["Si", 0.0, 0.0, 0.2737], ["Si", 0.25, 0.25, 0.2737], ["Si", 0.0, 0.5, 0.2737], ["Si", 0.25, 0.75, 0.2737], ["Si", 0.5, 0.0, 0.2737], ["Si", 0.75, 0.25, 0.2737], ["Si", 0.5, 0.5, 0.2737], ["Si", 0.75, 0.75, 0.2737], ["Si", 0.125, 0.375, 0.2281], ["Si", 0.375, 0.125, 0.2281], ["Si", 0.125, 0.875, 0.2281], ["Si", 0.375, 0.625, 0.2281], ["Si", 0.625, 0.375, 0.2281], ["Si", 0.875, 0.125, 0.2281], ["Si", 0.625, 0.875, 0.2281], ["Si", 0.875, 0.625, 0.2281], ["Si", 0.0, 0.25, 0.1825], ["Si", 0.25, 0.0, 0.1825], ["Si", 0.0, 0.75, 0.1825], ["Si", 0.25, 0.5, 0.1825], ["Si", 0.5, 0.25, 0.1825], ["Si", 0.75, 0.0, 0.1825], ["Si", 0.5, 0.75, 0.1825], ["Si", 0.75, 0.5, 0.1825], ["Si", 0.125, 0.125, 0.1369], ["Si", 0.375, 0.375, 0.1369], ["Si", 0.125, 0.625, 0.1369], ["Si", 0.375, 0.875, 0.1369], ["Si", 0.625, 0.125, 0.1369], ["Si", 0.875, 0.375, 0.1369], ["Si", 0.625, 0.625, 0.1369], ["Si", 0.875, 0.875, 0.1369], ["Si", 0.0032, 0.9948, 0.0888], ["Si", 0.254, 0.2469, 0.0901], ["Si", 0.0025, 0.4995, 0.0902], ["Si", 0.2494, 0.7497, 0.0913], ["Si", 0.4991, 0.0004, 0.091], ["Si", 0.7509, 0.2474, 0.0897], ["Si", 0.5014, 0.4988, 0.0889], ["Si", 0.7523, 0.7484, 0.0896], ["Si", 0.1308, 0.3712, 0.0448], ["Si", 0.3767, 0.1229, 0.0428], ["Si", 0.1296, 0.8679, 0.0418], ["Si", 0.3719, 0.6262, 0.0447], ["Si", 0.6239, 0.3701, 0.0418], ["Si", 0.8729, 0.1144, 0.0434], ["Si", 0.626, 0.8764, 0.0457], ["Si", 0.8813, 0.6273, 0.0427], ["Si", 0.9874, 0.2577, 0.0021], ["Si", 0.2708, 0.9797, 0.9964], ["Si", 0.0256, 0.726, 0.9928], ["Si", 0.2347, 0.5147, 0.9983], ["Si", 0.5199, 0.2225, 0.9943], ["Si", 0.727, 0.0114, 0.9953], ["Si", 0.4788, 0.7748, 0.0022], ["Si", 0.7812, 0.4729, 0.0014], ["O", 0.5359, 0.3634, 0.671], ["O", 0.2269, 0.2986, 0.7784], ["O", 0.1341, 0.8021, 0.5742], ["Sc", 0.8464, 0.2966, 0.5601], ["O", 0.0499, 0.3563, 0.7118], ["Sc", 0.6338, 0.6051, 0.9187], ["O", 0.4178, 0.6549, 0.6068], ["O", 0.6649, 0.8055, 0.7776], ["Sc", 0.5217, 0.5208, 0.5729], ["O", 0.0085, 0.2436, 0.8583], ["Sc", 0.0425, 0.9451, 0.7077], ["O", 0.3993, 0.8583, 0.668], ["O", 0.7695, 0.9447, 0.9507], ["O", 0.1752, 0.5737, 0.6056], ["O", 0.2224, 0.991, 0.8602], ["O", 0.2021, 0.7517, 0.4984], ["O", 0.1481, 0.0546, 0.5801], ["Sc", 0.8326, 0.8982, 0.8899], ["O", 0.6715, 0.6041, 0.6923], ["Sc", 0.5016, 0.013, 0.5764], ["Sc", 0.7959, 0.9516, 0.7847], ["Sc", 0.4012, 0.2611, 0.6436], ["Sc", 0.2897, 0.7567, 0.7124], ["Sc", 0.2011, 0.466, 0.7431], ["O", 0.7819, 0.3606, 0.6893], ["O", 0.7715, 0.028, 0.8456], ["O", 0.4473, 0.7526, 0.8389], ["O", 0.4075, 0.0708, 0.6333], ["Sc", 0.0741, 0.4244, 0.6471], ["Sc", 0.7595, 0.7466, 0.7221], ["O", 0.8859, 0.3742, 0.4815], ["Sc", 0.7379, 0.6792, 0.8174], ["O", 0.361, 0.8946, 0.4692], ["O", 0.6342, 0.6394, 0.4794], ["O", 0.3802, 0.4937, 0.766], ["Sc", 0.4869, 0.0059, 0.7043], ["O", 0.9963, 0.7763, 0.9432], ["O", 0.6103, 0.0403, 0.761], ["O", 0.0051, 0.3088, 0.6006], ["O", 0.7149, 0.7241, 0.8819], ["O", 0.8808, 0.8077, 0.8244], ["Sc", 0.6328, 0.3746, 0.8297], ["O", 0.2682, 0.7526, 0.9176], ["O", 0.3849, 0.0734, 0.8046], ["O", 0.1558, 0.1039, 0.4752], ["O", 0.6285, 0.1219, 0.9842], ["O", 0.8157, 0.774, 0.5009], ["Sc", 0.6758, 0.2669, 0.638], ["Sc", 0.1245, 0.8599, 0.8981], ["O", 0.1519, 0.8336, 0.6685], ["O", 0.3913, 0.8847, 0.7544], ["O", 0.8541, 0.1158, 0.7649], ["O", 0.9288, 0.9791, 0.6518], ["O", 0.801, 0.3373, 0.7865], ["Sc", 0.854, 0.1917, 0.8296], ["O", 0.8545, 0.6155, 0.7651], ["O", 0.8971, 0.86, 0.734], ["O", 0.0136, 0.574, 0.502], ["Sc", 0.7728, 0.5199, 0.6454], ["O", 0.4734, 0.2759, 0.8457], ["O", 0.4271, 0.6196, 0.5204], ["Sc", 0.184, 0.2015, 0.7187], ["Sc", 0.7104, 0.2053, 0.7382], ["O", 0.0682, 0.5034, 0.7876], ["Sc", 0.5153, 0.9212, 0.8052], ["O", 0.885, 0.3663, 0.9884], ["O", 0.6605, 0.8585, 0.6795], ["O", 0.1932, 0.5933, 0.6945], ["O", 0.7596, 0.5082, 0.9488], ["Sc", 0.1081, 0.1276, 0.9017], ["O", 0.7193, 0.2335, 0.5071], ["O", 0.0194, 0.2281, 0.9497], ["O", 0.526, 0.7187, 0.9537], ["Sc", 0.1391, 0.3715, 0.8397], ["Sc", 0.4088, 0.2438, 0.7791], ["Sc", 0.3856, 0.376, 0.9015], ["Sc", 0.5225, 0.2497, 0.5202], ["O", 0.8154, 0.1558, 0.602], ["O", 0.9081, 0.735, 0.5839], ["O", 0.5734, 0.3165, 0.7635], ["O", 0.4341, 0.6221, 0.6942], ["O", 0.2484, 0.2503, 0.8826], ["O", 0.5118, 0.0537, 0.5061], ["Sc", 0.4301, 0.5759, 0.8249], ["Sc", 0.2915, 0.6999, 0.5604], ["O", 0.4619, 0.2649, 0.9472], ["O", 0.5466, 0.4337, 0.5109], ["O", 0.6544, 0.1168, 0.6773], ["O", 0.7325, 0.4018, 0.593], ["O", 0.4026, 0.41, 0.5991], ["Sc", 0.9105, 0.3624, 0.9123], ["Sc", 0.7525, 0.9902, 0.642], ["O", 0.6579, 0.6363, 0.6024], ["O", 0.376, 0.1647, 0.715], ["O", 0.1213, 0.6081, 0.9812], ["O", 0.9469, 0.5634, 0.6555], ["Sc", 0.4294, 0.8181, 0.9022], ["O", 0.6085, 0.5441, 0.7975], ["Sc", 0.2585, 0.9585, 0.6297], ["O", 0.7681, 0.3172, 0.8729], ["Sc", 0.3812, 0.1103, 0.8693], ["O", 0.0201, 0.9319, 0.5009], ["O", 0.9912, 0.9889, 0.8921], ["O", 0.53, 0.4969, 0.8798], ["Sc", 0.1989, 0.9536, 0.5306], ["O", 0.2101, 0.0217, 0.9493], ["O", 0.1288, 0.0536, 0.7546], ["Sc", 0.9034, 0.4382, 0.7458], ["Sc", 0.0215, 0.7035, 0.7959], ["Sc", 0.3248, 0.5297, 0.6465], ["O", 0.1403, 0.0902, 0.6669], ["O", 0.656, 0.9139, 0.5878], ["Sc", 0.0589, 0.7061, 0.6284], ["O", 0.2803, 0.4971, 0.8584], ["O", 0.253, 0.357, 0.6696], ["O", 0.2886, 0.4768, 0.9495], ["O", 0.4949, 0.9703, 0.8755], ["Sc", 0.7414, 0.7625, 0.5645], ["Sc", 0.0141, 0.1209, 0.6184], ["Sc", 0.5429, 0.4862, 0.7282], ["O", 0.3895, 0.8874, 0.9823], ["O", 0.3427, 0.2557, 0.4993], ["Sc", 0.1721, 0.5954, 0.9029], ["O", 0.5467, 0.2014, 0.5841], ["Sc", 0.5389, 0.7277, 0.654], ["Sc", 0.2358, 0.953, 0.7923], ["O", 0.3508, 0.8992, 0.5679], ["Sc", 0.0048, 0.7477, 0.5239], ["O", 0.1029, 0.7172, 0.8553], ["O", 0.0395, 0.4688, 0.8898], ["O", 0.1525, 0.8006, 0.7616]]}, "structure_after_r2scan": {"lattice_angstrom": [[10.88, 0.0, 0.0], [0.0, 10.88, 0.0], [0.0, 0.0, 29.811]], "sites_fractional": [["Si", 0.0268, 0.0191, 0.4531], ["Si", 0.2436, 0.2234, 0.4573], ["Si", 0.9711, 0.4915, 0.4609], ["Si", 0.2611, 0.7873, 0.4506], ["Si", 0.47, 0.9933, 0.457], ["Si", 0.7661, 0.2877, 0.4578], ["Si", 0.4941, 0.5654, 0.4804], ["Si", 0.7291, 0.7314, 0.4564], ["Si", 0.1234, 0.3767, 0.4188], ["Si", 0.3762, 0.1293, 0.4063], ["Si", 0.1212, 0.8827, 0.4034], ["Si", 0.3758, 0.6286, 0.4166], ["Si", 0.6149, 0.3933, 0.4147], ["Si", 0.8737, 0.1348, 0.4157], ["Si", 0.6215, 0.8807, 0.4149], ["Si", 0.8645, 0.6184, 0.4097], ["Si", 0.0026, 0.2537, 0.3675], ["Si", 0.2534, 0.0033, 0.3613], ["Si", 0.9942, 0.7456, 0.3647], ["Si", 0.2505, 0.4991, 0.3694], ["Si", 0.5085, 0.2571, 0.3654], ["Si", 0.7512, 0.0031, 0.368], ["Si", 0.5006, 0.7505, 0.3673], ["Si", 0.7438, 0.4945, 0.3638], ["Si", 0.125, 0.125, 0.3193], ["Si", 0.375, 0.375, 0.3193], ["Si", 0.125, 0.625, 0.3193], ["Si", 0.375, 0.875, 0.3193], ["Si", 0.625, 0.125, 0.3193], ["Si", 0.875, 0.375, 0.3193], ["Si", 0.625, 0.625, 0.3193], ["Si", 0.875, 0.875, 0.3193], ["Si", 0.0, 0.0, 0.2737], ["Si", 0.25, 0.25, 0.2737], ["Si", 0.0, 0.5, 0.2737], ["Si", 0.25, 0.75, 0.2737], ["Si", 0.5, 0.0, 0.2737], ["Si", 0.75, 0.25, 0.2737], ["Si", 0.5, 0.5, 0.2737], ["Si", 0.75, 0.75, 0.2737], ["Si", 0.125, 0.375, 0.2281], ["Si", 0.375, 0.125, 0.2281], ["Si", 0.125, 0.875, 0.2281], ["Si", 0.375, 0.625, 0.2281], ["Si", 0.625, 0.375, 0.2281], ["Si", 0.875, 0.125, 0.2281], ["Si", 0.625, 0.875, 0.2281], ["Si", 0.875, 0.625, 0.2281], ["Si", 0.0, 0.25, 0.1825], ["Si", 0.25, 0.0, 0.1825], ["Si", 0.0, 0.75, 0.1825], ["Si", 0.25, 0.5, 0.1825], ["Si", 0.5, 0.25, 0.1825], ["Si", 0.75, 0.0, 0.1825], ["Si", 0.5, 0.75, 0.1825], ["Si", 0.75, 0.5, 0.1825], ["Si", 0.125, 0.125, 0.1369], ["Si", 0.375, 0.375, 0.1369], ["Si", 0.125, 0.625, 0.1369], ["Si", 0.375, 0.875, 0.1369], ["Si", 0.625, 0.125, 0.1369], ["Si", 0.875, 0.375, 0.1369], ["Si", 0.625, 0.625, 0.1369], ["Si", 0.875, 0.875, 0.1369], ["Si", 0.001, 0.9967, 0.0893], ["Si", 0.2527, 0.248, 0.0905], ["Si", 0.0009, 0.5008, 0.0904], ["Si", 0.2479, 0.7512, 0.0918], ["Si", 0.4969, 0.0018, 0.091], ["Si", 0.7491, 0.2487, 0.0898], ["Si", 0.5002, 0.4999, 0.0894], ["Si", 0.7499, 0.7505, 0.09], ["Si", 0.1288, 0.372, 0.0452], ["Si", 0.3732, 0.1245, 0.0426], ["Si", 0.1271, 0.8709, 0.0427], ["Si", 0.3704, 0.6274, 0.0455], ["Si", 0.6202, 0.3717, 0.042], ["Si", 0.8696, 0.115, 0.0435], ["Si", 0.6229, 0.8774, 0.0456], ["Si", 0.8778, 0.6297, 0.0433], ["Si", 0.9825, 0.2608, 0.0036], ["Si", 0.2662, 0.9814, 0.9966], ["Si", 0.0236, 0.7287, 0.9952], ["Si", 0.2314, 0.5179, 0.9999], ["Si", 0.5158, 0.2252, 0.9948], ["Si", 0.7214, 0.0142, 0.9958], ["Si", 0.4734, 0.7771, 0.0027], ["Si", 0.7769, 0.476, 0.0026], ["O", 0.517, 0.3694, 0.6708], ["O", 0.2032, 0.3048, 0.7805], ["O", 0.1142, 0.8065, 0.5746], ["Sc", 0.8281, 0.3029, 0.5599], ["O", 0.0284, 0.3663, 0.7138], ["Sc", 0.6267, 0.605, 0.92], ["O", 0.3912, 0.666, 0.609], ["O", 0.6482, 0.8124, 0.7769], ["Sc", 0.494, 0.528, 0.5746], ["O", 0.9947, 0.2491, 0.8598], ["Sc", 0.0235, 0.9539, 0.7089], ["O", 0.3836, 0.8729, 0.6688], ["O", 0.7612, 0.9468, 0.9507], ["O", 0.14, 0.577, 0.6125], ["O", 0.2082, 0.0011, 0.8605], ["O", 0.1887, 0.7643, 0.4985], ["O", 0.1242, 0.0609, 0.5811], ["Sc", 0.8193, 0.9051, 0.8888], ["O", 0.6498, 0.6066, 0.6943], ["Sc", 0.4841, 0.025, 0.5757], ["Sc", 0.7774, 0.9591, 0.7836], ["Sc", 0.3745, 0.2756, 0.6454], ["Sc", 0.2695, 0.7712, 0.7138], ["Sc", 0.182, 0.4727, 0.7444], ["O", 0.7603, 0.361, 0.6888], ["O", 0.7576, 0.0353, 0.845], ["O", 0.4409, 0.754, 0.838], ["O", 0.3848, 0.0869, 0.6326], ["Sc", 0.046, 0.4361, 0.6484], ["Sc", 0.7452, 0.7485, 0.7219], ["O", 0.8765, 0.38, 0.4813], ["Sc", 0.7173, 0.6875, 0.8179], ["O", 0.3551, 0.8985, 0.4695], ["O", 0.6235, 0.6481, 0.4832], ["O", 0.3656, 0.4832, 0.7675], ["Sc", 0.4661, 0.0217, 0.7046], ["O", 0.9969, 0.7772, 0.945], ["O", 0.5946, 0.0446, 0.7596], ["O", 0.9812, 0.3168, 0.6028], ["O", 0.6982, 0.7291, 0.8827], ["O", 0.8624, 0.8149, 0.8251], ["Sc", 0.6197, 0.378, 0.8295], ["O", 0.2633, 0.7573, 0.916], ["O", 0.3689, 0.086, 0.8043], ["O", 0.1447, 0.1083, 0.4744], ["O", 0.6242, 0.1251, 0.9837], ["O", 0.8035, 0.7808, 0.501], ["Sc", 0.6519, 0.2688, 0.6358], ["Sc", 0.1164, 0.8659, 0.8998], ["O", 0.1343, 0.8453, 0.6688], ["O", 0.3705, 0.8966, 0.7551], ["O", 0.8391, 0.1216, 0.7636], ["O", 0.91, 0.985, 0.6526], ["O", 0.7854, 0.3417, 0.7866], ["Sc", 0.8412, 0.1977, 0.8297], ["O", 0.8363, 0.6233, 0.7672], ["O", 0.8816, 0.8638, 0.7346], ["O", 0.0026, 0.5797, 0.5029], ["Sc", 0.748, 0.5213, 0.6467], ["O", 0.4589, 0.2844, 0.8459], ["O", 0.4144, 0.6344, 0.5224], ["Sc", 0.1607, 0.2127, 0.7201], ["Sc", 0.6968, 0.2136, 0.7365], ["O", 0.0486, 0.5113, 0.7895], ["Sc", 0.4979, 0.9276, 0.804], ["O", 0.8807, 0.3696, 0.9903], ["O", 0.651, 0.8573, 0.6781], ["O", 0.1741, 0.6091, 0.7006], ["O", 0.7554, 0.5087, 0.9493], ["Sc", 0.0963, 0.1316, 0.9024], ["O", 0.7081, 0.2419, 0.5063], ["O", 0.0106, 0.231, 0.9507], ["O", 0.5197, 0.7196, 0.9542], ["Sc", 0.125, 0.378, 0.8418], ["Sc", 0.3888, 0.2603, 0.7797], ["Sc", 0.3748, 0.3809, 0.9031], ["Sc", 0.5121, 0.2558, 0.5171], ["O", 0.7941, 0.1602, 0.6018], ["O", 0.8839, 0.7439, 0.5841], ["O", 0.5594, 0.3192, 0.7632], ["O", 0.4129, 0.6329, 0.6967], ["O", 0.2362, 0.2563, 0.884], ["O", 0.5036, 0.0578, 0.5058], ["Sc", 0.4175, 0.5777, 0.8257], ["Sc", 0.2814, 0.7247, 0.5595], ["O", 0.4557, 0.2692, 0.9479], ["O", 0.5241, 0.4431, 0.5124], ["O", 0.6319, 0.1188, 0.6757], ["O", 0.7142, 0.4059, 0.5932], ["O", 0.3715, 0.4222, 0.6022], ["Sc", 0.8982, 0.3653, 0.9139], ["Sc", 0.7334, 0.9925, 0.6409], ["O", 0.6333, 0.6404, 0.6036], ["O", 0.3545, 0.1767, 0.7158], ["O", 0.1188, 0.6116, 0.9833], ["O", 0.9185, 0.5755, 0.6591], ["Sc", 0.4261, 0.819, 0.9018], ["O", 0.5933, 0.547, 0.7972], ["Sc", 0.2382, 0.9735, 0.6304], ["O", 0.7558, 0.3229, 0.8729], ["Sc", 0.3686, 0.1174, 0.8692], ["O", 0.0049, 0.939, 0.4995], ["O", 0.9795, 0.9921, 0.8925], ["O", 0.5191, 0.5022, 0.8803], ["Sc", 0.1762, 0.9669, 0.5302], ["O", 0.2029, 0.0226, 0.9495], ["O", 0.1082, 0.0643, 0.755], ["Sc", 0.8874, 0.4489, 0.7485], ["Sc", 0.0049, 0.7127, 0.7975], ["Sc", 0.296, 0.5442, 0.6491], ["O", 0.1198, 0.103, 0.6673], ["O", 0.6329, 0.9175, 0.5874], ["Sc", 0.0315, 0.7193, 0.6289], ["O", 0.2671, 0.5028, 0.8596], ["O", 0.2312, 0.3728, 0.6746], ["O", 0.2825, 0.4829, 0.9503], ["O", 0.48, 0.9743, 0.8736], ["Sc", 0.717, 0.764, 0.5629], ["Sc", 0.9908, 0.129, 0.6192], ["Sc", 0.5254, 0.4893, 0.7284], ["O", 0.3842, 0.889, 0.9822], ["O", 0.3307, 0.2568, 0.4993], ["Sc", 0.1597, 0.6022, 0.9047], ["O", 0.529, 0.2122, 0.5818], ["Sc", 0.5189, 0.7352, 0.6555], ["Sc", 0.218, 0.9675, 0.793], ["O", 0.3298, 0.9127, 0.5679], ["Sc", 0.9878, 0.7542, 0.5236], ["O", 0.0884, 0.7235, 0.8565], ["O", 0.027, 0.4739, 0.8922], ["O", 0.1336, 0.8156, 0.7631]]}, "definitions": "The barrier for holes is the channel's valence edge less the insulator's, and that for electrons is the insulator's conduction edge less the channel's. By our own rule, the glass's valence edge passes over one filled level for every 20 anions, which in oxides usually puts it 0.2 to 0.7 eV under the highest, and with nitrogen can put it further. Its conduction edge passes over up to as many empty levels that are spread over fewer than ten atoms.", "run_times": ["r²SCAN and HSE06 on the channel's crystal in our DFT code (8 atoms): 26 s on 16 vCPUs (Intel Xeon).", "melt, quench and vibrations of the glass with PET-MAD, 6 runs (105 atoms): 959 to 2,937 s each on 4 vCPUs (AMD EPYC, Intel Xeon).", "r²SCAN relaxation of the glass in our DFT code, 6 runs (105 atoms): 75 to 466 s each on 16 vCPUs (AMD EPYC, Intel Xeon).", "levels of the glass in our DFT code, once with HSE06 and twice with dielectric-dependent PBE0, 6 runs (105 atoms): 253 to 497 s each on 16 vCPUs (AMD EPYC).", "melt and quench of the insulator on the channel with PET-MAD, 10 runs (219 atoms): 608 to 1,279 s each on 16 vCPUs (AMD EPYC, Intel Xeon).", "r²SCAN relaxation of the stack in our DFT code, 10 runs (219 atoms): 92 to 233 s each on 16 vCPUs (AMD EPYC, Intel Xeon)."]}